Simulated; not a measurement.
{"formula": "Y4Ni2Pd", "space_group": "I-42d", "property": "Bader charges", "method": {"name": "r²SCAN, with Bader's analysis of the density", "program": "our DFT code", "known_error": "In our tests on over 100 crystals, our DFT code's and VASP's mean charges of an element differed by 0.01 e in the median, and by about 0.3 e at most, in perchlorates, where our DFT code's match a calculation with all the electrons."}, "notes": ["A Bader charge is not an oxidation state: in a salt it's usually smaller, and in an alloy it also counts how the atoms share the space.", "Our own script averages the atoms' charges, and gives any maximum of the density on a bond between two like atoms of a non-metal or metalloid to those atoms.", "Electrons between the atoms, as in an electride, count as an atom's unless the density has a maximum there."], "values": {"mean_charges_e": {"Y": 1.49, "Ni": -1.98, "Pd": -2.01}, "mean_basin_volumes_Å3": {"Y": 17.3, "Ni": 28.7, "Pd": 31.9}}, "structure": {"cell": {"a": 8.665, "c": 8.437}, "sites": [["Y", "16e", 0.0591, 0.1876, 0.3215], ["Ni", "8d", 0.3775, 0.25, 0.125], ["Pd", "4a", 0, 0, 0]], "relaxed_in": "r²SCAN", "starting_structure": "a calculated one from the Alexandria database"}, "ground_state": {"method": "r²SCAN", "program": "our DFT code", "energy_above_hull_meV_per_atom": 85, "magnetic_order": "none"}, "run_times": {"this_property": ["Our DFT code, r²SCAN single point with Bader charges (14 atoms, 256 k-points): 88 s on 4 vCPUs (Intel Xeon)."]}}